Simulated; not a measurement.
{"material": "amorphous SiO₂/largely crystalline HfO₂ with an oxide layer of 75% La and 25% Lu", "family": "dipole layers between amorphous silica and largely crystalline hafnia", "design": {"dopant": "Lu", "codopant": "La", "share": 75}, "added_cations_1e14_per_cm2": {"La": 5.44, "Lu": 1.81}, "method": "Learned potentials made this structure. NEP89 quenched the two films, and PET-MAD relaxed them, and then, with every mass set to 25 u, melted the middle of the stack at 5000 K, held it at 3200 K for 4.5 ps, cooled it to 1400 K in 9 ps and then to 100 K, and relaxed it. r²SCAN at 500 eV (PAW, Γ point, dipole correction) then relaxed it for up to 12 steps, towards 0.12 eV/Å. Atoms tagged 0 stayed where the potentials put them, and those tagged 2 moved as one body. The undoped stacks' and crystalline oxides' values were calculated beforehand in the DFT code, with the same PAW files. A threshold shift is the vacuum step of a blank, which is the same stack with a layer of HfO₂, less this stack's.", "check_against_measurements": "This method missed its check: for six elements, differences between mean shifts were 0.32 V off, where 0.25 was allowed and predicting no change gives 0.44. That supports a large change's direction, and not its size. The other quantities are unchecked. No measured shift was compared for Lu.", "limits": "There is no silicon channel, gate metal or fixed charge, and the layer was put at the interface by hand. The potentials have no explicit long-range electrostatics. PET-MAD's energies favour large dipoles more than r²SCAN's do, so it probably exaggerates differences between layers. The slab's free faces can set its gap. The melt's height is fixed by an assumed volume for each oxide, which the added thickness mostly repeats.", "note": "This is one small glass. Its step scatters from glass to glass by 0.6 to 1.2 V, depending on the layer, so only the mean of many is a prediction. A state's shares are as the DFT code divides it among the atoms, and another division would give other shares.", "zero_of_the_shifts": "The blank only adds HfO₂ to HfO₂, which should shift nothing, yet its vacuum step lies 0.26 ± 0.05 V from that of the stack with no layer, for an unknown cause. So the zero of these shifts is unsure by about that much, and those from the blank were mostly more negative than the measured ones.", "threshold_shift_of_all_cells_V": {"mean": -0.518, "standard_error": 0.065, "cells": 128, "mean_from_the_stack_with_no_layer": -0.254}, "r2SCAN": {"vacuum_step_hafnia_less_silica_eV": -0.385, "slab_gap_eV": 4.059, "highest_filled_state_shares": {"O": 0.9, "Si": 0.0, "Hf": 0.01, "La": 0.04, "Lu": 0.04}, "lowest_empty_state_shares": {"O": 0.39, "Si": 0.0, "Hf": 0.61, "La": 0.0, "Lu": 0.0}, "threshold_shift_V": -0.531, "largest_force_left_eV_per_angstrom": 0.076, "dopants": {"La": {"effective_coordination_number": 5.17, "oxygen_bond_angstrom": 2.399, "share_of_its_oxygens_on_Si": 0.48, "share_of_its_oxygens_on_Hf": 0.48}, "Lu": {"effective_coordination_number": 5.07, "oxygen_bond_angstrom": 2.205, "share_of_its_oxygens_on_Si": 0.45, "share_of_its_oxygens_on_Hf": 0.55}}, "Si_O_Si_bridges": 42, "oxygens_on_one_Si": 12, "O_O_bonds": 0}, "structure_from_the_learned_potentials": {"cell_angstrom": [10.5, 10.5, 30.0], "elements": "O O O O O O O O O O Si O O Si O Si O Si Si Si O O Si O Si Si O O O O O O O O O Si Si Si Si O O O O Si Si Si Si O O O O O O Si O Si Si Si O Si Si O O O Si O O O O O O O O O Hf O O Hf O O O O Hf Hf O Hf Hf O O O O O O O Hf Hf Hf O O O Hf O O O O Hf O O O O O Hf Hf O O O O Hf O O O Hf Hf O O Hf Hf O O O Hf O Hf O O Hf Hf O Hf O Hf O O O O O O O La La O O La O Lu O O La La O Lu O O La", "tags": "11111101011001100110110011000111111010000000110010101101010001010100000021221212222211112112111112211221111222121222221121212211222221111121221111111111111111111111", "positions_angstrom": [[3.925, 5.143, 13.383], [5.771, 2.638, 12.521], [0.536, 1.941, 11.722], [1.451, 0.323, 10.035], [9.88, 5.176, 11.274], [1.766, 5.277, 12.053], [4.453, 9.65, 7.049], [10.252, 4.021, 13.49], [8.537, 1.467, 6.601], [3.123, 7.549, 12.706], [3.22, 6.021, 12.222], [7.376, 3.233, 5.288], [0.946, 4.693, 7.29], [0.54, 3.398, 14.783], [5.755, 0.213, 10.915], [6.876, 3.673, 9.211], [5.668, 2.308, 6.813], [8.656, 10.233, 12.44], [0.702, 0.981, 13.079], [7.638, 4.477, 6.329], [7.522, 4.655, 10.276], [6.987, 2.105, 9.662], [7.037, 1.801, 6.073], [3.736, 7.984, 9.108], [1.699, 1.933, 10.521], [10.413, 10.287, 9.777], [4.227, 7.091, 6.702], [0.634, 2.072, 6.881], [2.06, 8.692, 7.183], [10.438, 6.576, 13.602], [1.199, 1.984, 14.294], [3.993, 5.927, 10.75], [9.796, 0.248, 13.475], [7.721, 7.47, 15.55], [5.379, 6.068, 15.71], [10.15, 5.696, 7.313], [7.069, 7.577, 11.971], [1.544, 3.213, 7.619], [5.978, 0.838, 9.46], [6.539, 0.26, 5.696], [0.088, 8.867, 9.015], [5.784, 6.479, 8.678], [7.687, 3.846, 7.827], [4.573, 2.698, 7.939], [5.969, 1.071, 12.35], [4.841, 6.998, 9.9], [0.469, 8.68, 7.433], [9.09, 5.178, 6.188], [5.716, 7.861, 11.01], [5.279, 3.87, 8.853], [7.563, 0.911, 12.682], [10.352, 9.984, 6.657], [5.117, 5.183, 18.906], [6.755, 6.314, 14.871], [9.738, 0.863, 8.788], [0.236, 5.348, 12.622], [5.798, 6.813, 7.071], [8.785, 5.686, 10.259], [4.536, 1.378, 8.895], [9.944, 0.983, 7.187], [3.575, 8.362, 7.519], [8.142, 7.038, 10.874], [6.461, 5.6, 6.242], [3.098, 1.99, 11.267], [6.073, 9.755, 6.912], [1.842, 10.393, 12.979], [9.519, 5.755, 8.807], [6.605, 8.215, 6.76], [3.15, 3.108, 7.278], [6.627, 10.364, 8.328], [1.504, 2.949, 9.207], [10.481, 7.232, 6.916], [4.648, 1.413, 22.895], [1.54, 7.867, 19.316], [1.146, 8.134, 24.284], [1.143, 9.388, 22.701], [0.976, 10.438, 19.038], [6.395, 5.549, 23.184], [6.936, 2.861, 17.551], [1.148, 6.662, 22.897], [6.394, 4.175, 24.654], [8.142, 9.39, 22.702], [9.896, 5.551, 23.184], [4.648, 2.882, 24.286], [3.077, 5.277, 20.692], [10.002, 6.573, 19.256], [5.163, 3.928, 17.146], [9.844, 5.286, 21.048], [8.145, 6.665, 22.894], [8.146, 5.598, 19.082], [3.199, 2.456, 20.641], [1.149, 4.137, 22.704], [7.813, 0.563, 16.11], [6.434, 0.144, 21.02], [6.371, 6.745, 19.535], [0.909, 9.327, 20.648], [4.805, 9.323, 20.558], [2.898, 1.735, 24.712], [2.895, 4.176, 24.663], [1.537, 2.378, 18.372], [8.147, 4.146, 20.552], [9.891, 1.736, 24.712], [2.898, 6.986, 24.712], [4.512, 2.567, 18.478], [6.464, 2.848, 20.429], [2.946, 6.252, 18.686], [6.62, 6.678, 13.238], [6.395, 9.426, 24.66], [8.146, 1.418, 22.886], [4.646, 6.665, 22.893], [2.9, 10.174, 20.857], [9.893, 0.3, 23.185], [4.602, 3.868, 20.536], [6.394, 6.984, 24.711], [9.896, 6.986, 24.71], [4.652, 9.389, 22.699], [4.643, 4.137, 22.703], [2.895, 0.3, 23.184], [6.456, 8.104, 21.003], [9.355, 2.867, 19.706], [1.145, 1.413, 22.901], [1.394, 9.022, 17.466], [4.647, 8.134, 24.284], [8.074, 0.264, 18.876], [2.896, 9.427, 24.653], [8.146, 2.884, 24.28], [2.94, 1.075, 18.883], [4.915, 0.096, 19.004], [8.146, 4.142, 22.698], [6.4, 1.733, 24.709], [8.145, 8.134, 24.285], [9.894, 4.178, 24.656], [6.398, 0.297, 23.184], [9.974, 7.427, 17.436], [10.315, 9.909, 16.666], [8.086, 9.422, 20.486], [6.426, 1.468, 18.986], [9.826, 0.046, 21.121], [1.146, 2.886, 24.289], [2.794, 10.361, 17.292], [2.897, 5.548, 23.189], [9.891, 9.427, 24.657], [7.564, 8.228, 18.749], [9.727, 8.089, 20.541], [1.048, 5.383, 18.797], [9.887, 3.201, 15.899], [4.444, 7.673, 19.378], [7.633, 4.945, 15.039], [7.431, 2.408, 15.049], [1.104, 3.574, 20.353], [1.665, 4.486, 15.125], [3.367, 4.932, 17.176], [3.454, 9.644, 11.757], [9.421, 10.098, 11.019], [8.316, 9.126, 16.866], [4.851, 0.33, 13.239], [2.459, 7.356, 16.86], [9.68, 5.935, 15.654], [9.922, 1.54, 17.747], [6.386, 5.36, 21.097], [3.236, 6.009, 15.362], [5.068, 3.021, 15.407], [7.759, 8.902, 12.61], [3.702, 2.794, 13.5]]}, "structure_after_r2SCAN": {"cell_angstrom": [10.5, 10.5, 30.0], "elements": "O O O O O O O O O O Si O O Si O Si O Si Si Si O O Si O Si Si O O O O O O O O O Si Si Si Si O O O O Si Si Si Si O O O O O O Si O Si Si Si O Si Si O O O Si O O O O O O O O O Hf O O Hf O O O O Hf Hf O Hf Hf O O O O O O O Hf Hf Hf O O O Hf O O O O Hf O O O O O Hf Hf O O O O Hf O O O Hf Hf O O Hf Hf O O O Hf O Hf O O Hf Hf O Hf O Hf O O O O O O O La La O O La O Lu O O La La O Lu O O La", "tags": "11111101011001100110110011000111111010000000110010101101010001010100000021221212222211112112111112211221111222121222221121212211222221111121221111111111111111111111", "positions_angstrom": [[3.968, 5.081, 13.27], [5.79, 2.671, 12.491], [0.532, 1.935, 11.696], [1.49, 0.333, 10.009], [9.827, 5.427, 11.295], [1.781, 5.43, 11.887], [4.453, 9.65, 7.049], [10.344, 4.159, 13.344], [8.537, 1.467, 6.601], [3.254, 7.501, 12.782], [3.284, 6.003, 12.155], [7.376, 3.233, 5.288], [0.946, 4.693, 7.29], [0.635, 3.605, 14.651], [5.741, 0.227, 10.914], [6.876, 3.673, 9.211], [5.668, 2.308, 6.813], [8.692, 10.308, 12.388], [0.712, 1.04, 13.088], [7.638, 4.477, 6.329], [7.533, 4.667, 10.268], [6.991, 2.104, 9.65], [7.037, 1.801, 6.073], [3.736, 7.984, 9.108], [1.723, 1.937, 10.528], [10.456, 10.299, 9.758], [4.227, 7.091, 6.702], [0.634, 2.072, 6.881], [2.06, 8.692, 7.183], [10.603, 6.746, 13.573], [1.181, 2.112, 14.253], [4.059, 5.937, 10.707], [9.805, 0.291, 13.462], [7.863, 7.767, 15.327], [5.499, 6.376, 15.489], [10.15, 5.696, 7.313], [7.078, 7.699, 11.832], [1.544, 3.213, 7.619], [5.978, 0.838, 9.46], [6.539, 0.26, 5.696], [0.088, 8.867, 9.015], [5.784, 6.479, 8.678], [7.687, 3.846, 7.827], [4.573, 2.698, 7.939], [6.002, 1.11, 12.326], [4.856, 7.04, 9.877], [0.469, 8.68, 7.433], [9.09, 5.178, 6.188], [5.678, 7.974, 10.958], [5.279, 3.87, 8.853], [7.619, 1.004, 12.547], [10.352, 9.984, 6.657], [5.445, 5.754, 18.558], [6.913, 6.589, 14.715], [9.738, 0.863, 8.788], [0.301, 5.531, 12.554], [5.798, 6.813, 7.071], [8.74, 5.763, 10.22], [4.536, 1.378, 8.895], [9.944, 0.983, 7.187], [3.575, 8.362, 7.519], [8.057, 7.162, 10.66], [6.461, 5.6, 6.242], [3.1, 1.986, 11.311], [6.073, 9.755, 6.912], [1.859, 10.451, 13.051], [9.519, 5.755, 8.807], [6.605, 8.215, 6.76], [3.15, 3.108, 7.278], [6.627, 10.364, 8.328], [1.504, 2.949, 9.207], [10.481, 7.232, 6.916], [4.954, 2.026, 22.547], [1.825, 8.422, 18.969], [1.452, 8.747, 23.936], [1.449, 10.001, 22.353], [1.334, 10.965, 18.67], [6.7, 6.162, 22.836], [7.219, 3.357, 17.257], [1.454, 7.276, 22.549], [6.7, 4.788, 24.306], [8.448, 10.003, 22.354], [10.201, 6.164, 22.836], [4.953, 3.495, 23.938], [3.375, 5.848, 20.324], [10.288, 7.162, 18.965], [5.496, 4.496, 16.836], [10.126, 5.899, 20.704], [8.451, 7.278, 22.546], [8.446, 6.143, 18.706], [3.472, 3.024, 20.334], [1.454, 4.75, 22.356], [7.9, 0.88, 15.84], [6.709, 0.74, 20.677], [6.659, 7.321, 19.211], [1.22, 9.9, 20.31], [5.092, 9.896, 20.222], [3.203, 2.348, 24.364], [3.201, 4.789, 24.315], [1.816, 2.927, 18.073], [8.433, 4.728, 20.216], [10.197, 2.349, 24.364], [3.203, 7.599, 24.364], [4.817, 3.156, 18.234], [6.761, 3.444, 20.114], [3.226, 6.802, 18.357], [6.702, 6.758, 13.078], [6.701, 10.039, 24.312], [8.452, 2.031, 22.538], [4.952, 7.278, 22.545], [3.2, 10.75, 20.52], [10.199, 0.913, 22.837], [4.889, 4.417, 20.186], [6.7, 7.597, 24.363], [10.201, 7.599, 24.362], [4.957, 10.002, 22.351], [4.948, 4.75, 22.355], [3.201, 0.913, 22.836], [6.752, 8.698, 20.667], [9.659, 3.442, 19.443], [1.45, 2.026, 22.553], [1.729, 9.58, 17.093], [4.953, 8.747, 23.936], [8.335, 0.824, 18.602], [3.202, 10.04, 24.305], [8.451, 3.497, 23.932], [3.234, 1.646, 18.532], [5.181, 0.644, 18.655], [8.451, 4.755, 22.35], [6.706, 2.346, 24.361], [8.45, 8.748, 23.937], [10.2, 4.791, 24.308], [6.704, 0.91, 22.836], [10.216, 7.893, 17.087], [10.578, 10.385, 16.376], [8.387, 9.999, 20.17], [6.683, 2.014, 18.698], [10.155, 0.645, 20.753], [1.451, 3.499, 23.941], [3.079, 10.972, 16.869], [3.202, 6.161, 22.841], [10.196, 10.04, 24.309], [7.911, 8.766, 18.447], [10.035, 8.687, 20.231], [1.301, 5.96, 18.451], [9.984, 3.529, 15.774], [4.734, 8.238, 19.05], [7.738, 5.218, 15.007], [7.569, 2.715, 14.789], [1.404, 4.173, 20.021], [1.808, 4.637, 14.962], [3.59, 5.369, 16.95], [3.486, 9.664, 11.856], [9.496, 10.105, 11.012], [8.589, 9.509, 16.513], [4.928, 0.353, 13.258], [2.728, 7.849, 16.516], [9.837, 6.155, 15.649], [10.186, 1.978, 17.593], [6.695, 5.969, 20.753], [3.32, 6.318, 15.09], [5.258, 3.31, 15.273], [7.763, 8.996, 12.511], [3.766, 2.775, 13.635]]}, "run_times": ["melt and quench of 2 cells with the learned potential PET-MAD, 64 runs (164 atoms): 2,238 to 6,788 s each on 4 vCPUs (AMD EPYC, Intel Xeon).", "r²SCAN relaxation, 128 runs (164 atoms): 142 to 1,430 s each on 16 vCPUs (AMD EPYC, Intel Xeon).", "HSE06 single point, 4 runs (164 atoms): 454 to 847 s each on 16 vCPUs (AMD EPYC, Intel Xeon)."]}